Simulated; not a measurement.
{"formula": "Y5GaTe4", "space_group": "I4/m", "property": "Bader charges", "method": {"name": "r²SCAN+rVV10, with Bader's analysis of the density", "program": "our DFT code", "known_error": "In our tests on over 100 crystals, our DFT code's and VASP's mean charges of an element differed by 0.01 e in the median, and by about 0.3 e at most, in perchlorates, where our DFT code's match a calculation with all the electrons."}, "notes": ["A Bader charge is not an oxidation state: in a salt it's usually smaller, and in an alloy it also counts how the atoms share the space.", "Our own script averages the atoms' charges, and gives any maximum of the density on a bond between two like atoms of a non-metal or metalloid to those atoms.", "Electrons between the atoms, as in an electride, count as an atom's unless the density has a maximum there.", "The values leave out spin–orbit coupling."], "structure": {"cell": {"a": 9.676, "c": 6.088}, "sites": [["Y", "2a", 0, 0, 0], ["Y", "8h", 0.2228, 0.4042, 0], ["Ga", "2b", 0, 0, 0.5], ["Te", "8h", 0.0923, 0.695, 0]], "relaxed_in": "r²SCAN+rVV10", "starting_structure": "a calculated one from the Alexandria database"}, "values": {"mean_charges_e": {"Y": 1.65, "Ga": -2.22, "Te": -1.51}, "mean_basin_volumes_Å3": {"Y": 17.3, "Ga": 37.0, "Te": 40.4}}, "ground_state": {"method": "r²SCAN+rVV10", "program": "our DFT code", "energy_above_hull_meV_per_atom": 7, "magnetic_order": "none"}, "run_times": {"this_property": ["Our DFT code, r²SCAN+rVV10 single point with Bader charges (10 atoms, 320 k-points): 18 s on 16 vCPUs (AMD EPYC)."]}}